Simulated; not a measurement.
{"formula": "MgCu2", "space_group": "P6_3/mmc", "property": "optical response and colour of a metal", "method": {"name": "r²SCAN", "program": "dft", "known_error": "In our tests on 21 metals, its reflectance near 633 nm missed the measured one by 4 percentage points in the median, but by 19 to 28 in copper, TiN and AuAl₂, and in an earlier test by 38 in VN."}, "notes": ["The spectrum is that of independent particles, without local fields or spin–orbit coupling. The free electrons' damping isn't calculated, but taken as 0.1 eV. The transitions between bands are smeared by 0.1 eV, and their lifetimes, which would smooth peaks and dips, are left out.", "A reflectance is a flat surface's at normal incidence, and the colour is that of its mirror reflection in daylight. They and ε are means over polarisations. The film is free-standing and has that mean ε, and the sunlight is AM1.5G. The sphere is far smaller than the wavelength, and a value for a range is a mean over photon energy.", "r²SCAN puts the filled d bands of Cu too high, so any transitions from them begin too low, in a true metal by some tenths of an eV.", "The lowest plasmon is taken as the first energy at which ε₁ rises through zero with an ε₂ under 2, or under 5 if that zero is sharp. The strongest peak of energy loss can lie far higher. Over 8 eV ε₁ often grazes zero, so the plasmon can be many eV wide, and another zero could have counted. Its energy hasn't been tested against measurement."], "structure": {"cell": {"a": 4.925, "c": 8.016}, "sites": [["Mg", "4f", "1/3", "2/3", 0.0621], ["Cu", "2a", 0, 0, 0], ["Cu", "6h", 0.831, 0.662, 0.25]], "relaxed_in": "r²SCAN", "starting_structure": "a calculated one from the Alexandria database"}, "values": {"unscreened_plasma_energy_of_free_electrons_eV": 7.09, "least_unscreened_plasma_energy_over_polarisations_eV": 6.46, "polarisation_of_plasmon_and_onset": "across c", "lowest_plasmon_eV": 11.01, "interband_onset_eV": null, "reflectance_percent": {"450 nm": 67, "550 nm": 76, "633 nm": 80, "650 nm": 82}, "permittivity_at_633_nm": {"ε1": -16, "ε2": 8.6}, "interband_ε2": {"0.5 eV": 105, "0.75 eV": 68, "1 eV": 32, "1.25 eV": 14, "1.5 eV": 7.4, "2 eV": 8.0, "3 eV": 6.0, "5 eV": 4.2}, "plasmonic_quality_−ε1/ε2_at_633_nm": 1.9, "colour_CIELAB": {"L*": 90, "a*": 0, "b*": 7, "C*": 7}, "sunlight_absorbed_by_an_opaque_piece_percent": 17, "daylight_through_a_10_nm_film_percent": 36, "width_of_hyperbolic_range_eV": 0.0, "absorption_of_a_small_sphere_in_water_um2_per_um3": {"400 to 700 nm": 21, "700 to 1350 nm": 1.3}, "mean_interband_ε2_from_800_to_2500_nm": 41}, "ground_state": {"method": "r²SCAN", "program": "dft", "energy_above_hull_meV_per_atom": 0, "magnetic_order": "none"}, "notes_on_the_results": {"notes": ["The free electrons' plasma energy is 7.09 eV (7.4 across c and 6.5 along c). The plasmon is given for light polarised across c, where the crystal conducts best. With the transitions between bands, the lowest plasmon lies at 11.01 eV, where that polarisation's ε₁ rises through zero and ε₂, with the free electrons' part, is 1.2.", "For light polarised across c, the ε₂ of the transitions between bands is already over 1 at 0.3 eV, the lowest energy that is looked at, so no onset is given. A clear window, in which it stays under 1 just above the plasmon, is looked for only where the plasmon lies under 5 eV.", "At 633 nm, depending on the polarisation, it reflects 78% across c and 84% along c, a contrast of 6 points.", "The absorption of a small sphere of it in water has no strong, clear peak between 0.5 and 5 eV, but rises to 128 μm² per μm³ by 5 eV. The sphere's plasmon needs ε₁ near −3.5 and a small ε₂."]}, "run_times": {"this_property": ["r²SCAN single point with independent-particle optics (12 atoms, 486 k-points, 151 bands, k·p interpolation between the k-points): 94 s on 4 vCPUs (Intel Xeon)."]}}